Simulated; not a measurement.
{"formula": "Y2Fe17", "space_group": "P6_3/mmc", "property": "relaxed structure and formation energy", "method": {"name": "r²SCAN", "program": "dft", "known_error": "On magnetic metals in our tests, it missed measured formation enthalpies by 0.08 eV per atom and volumes by 2% on average. Its competing phases and elements may have used any of our builds. Put on one zero, their energies agreed within 0.13 meV per atom in nine of ten, but about one magnetic run in fifty ended in another state."}, "notes": ["A learned potential took the relaxation's first steps, and DFT finished it. No distortion of lower symmetry was looked for, except any that an order of spins or orbitals brings, so the crystal may be unstable against one.", "The hull is built from a list of measured and predicted phases of these elements, in the same method. Most of those were relaxed by a learned potential and then loosely by DFT, which in a few left the potential's cell as it was.", "In our tests the cohesive energies of 22 transition metals missed by 0.4 eV per atom on average, and a compound carries its elements' errors in proportion.", "The states at the Fermi level are averaged over about 0.1 eV.", "A label such as Y1 counts that element's sites, in the structure's order.", "The formation energy is relative to hcp Y (ferromagnetic in r²SCAN, unlike the real metal; the moments lower that metal by about 40 meV per Y atom) and ferromagnetic bcc Fe.", "r²SCAN puts the magnetic metals Cr, Fe and Co too low in energy beside many of their compounds, so one that has been made can seem unstable, most of all where that element is among its competing phases. In our tests, the formation energies of CoSb, Co₂P, Zr₂Co, HfCo₂, FeGe, FeSi and Cr₃Si lay about 0.1 to 0.2 eV per atom above measured ones, but those of Pt's alloys with Cr or Fe (CrPt₃, FePt, FePt₃ and Fe₃Pt) lay about as far below.", "r²SCAN can give a metal moments that are too large, or that the real one lacks, and can choose the wrong order."], "caution": "Some of these results are doubtful; see the notes after them.", "structure": {"cell": {"a": 8.553, "c": 8.255}, "sites": [["Y", "2b", 0, 0, 0.25], ["Y", "2c", "1/3", "2/3", 0.25], ["Fe", "4f", "1/3", "2/3", 0.6063], ["Fe", "6g", 0.5, 0, 0], ["Fe", "12j", 0.3736, 0.0445, 0.25], ["Fe", "12k", 0.1662, 0.3324, 0.0189]], "relaxed_in": "r²SCAN", "before_relaxation": {"source": "a calculated one from the Materials Project", "space_group": "P6_3/mmc", "cell": {"a": 8.52, "c": 8.212}, "sites": [["Y", "2b", 0, 0, 0.25], ["Y", "2c", "1/3", "2/3", 0.25], ["Fe", "4f", "1/3", "2/3", 0.6065], ["Fe", "6g", 0.5, 0, 0], ["Fe", "12j", 0.369, 0.0403, 0.25], ["Fe", "12k", 0.1662, 0.3324, 0.0164]]}}, "values": {"formation_energy_eV_per_atom": 0.003, "energy_above_hull_meV_per_atom": 12, "cohesive_energy_eV_per_atom": 4.6, "band_gap_eV": 0.0, "states_at_fermi_level_per_eV_per_atom": 0.54, "unenhanced_sommerfeld_coefficient_mJ_per_K2_per_mol_of_atoms": 1.27, "density_g_per_cm3": 7.16, "volume_Å3_per_atom": 13.76, "magnetic_order": "ferromagnetic", "kind_of_order_is_decided_in_this_method": true, "net_moment_μB_per_formula_unit": 42.92, "dimensions_of_bonding": 3, "is_polar": false, "nearest_neighbours_Å": {"Fe–Fe": 2.37, "Y–Fe": 2.94}, "neighbours": {"Y1": "18 Fe (6 at 3.02, 6 at 3.11 and 6 at 3.31 Å)", "Y2": "20 Fe at 2.94 to 3.22 Å", "Fe1": "13 Fe at 2.37 to 2.76 Å and 1 Y at 2.94 Å", "Fe2": "10 Fe (4 at 2.45, 4 at 2.48 and 2 at 2.62 Å) and 2 Y at 3.22 Å [icosahedron]", "Fe3": "10 Fe at 2.43 to 2.76 Å and 2 Y at 3.02 and 3.07 Å [distorted icosahedron]", "Fe4": "9 Fe at 2.48 to 2.68 Å and 3 Y (1 at 3.11, 1 at 3.13 and 1 at 3.31 Å) [distorted icosahedron]"}, "lowest_mixture_of_other_formulas": [{"formula": "Y6Fe23", "space_group": "Fm-3m", "share_of_atoms": 0.509, "formation_energy_eV_per_atom": -0.017, "structure_is_from": "the Materials Project"}, {"formula": "Fe", "share_of_atoms": 0.491}], "energy_above_that_mixture_meV_per_atom": 12}, "measured": ["Measured: density 7.266 g/cm³ (Th2Ni17 type, X-ray density).", "Measured: saturation moment per atom 1.85 μB (Th2Ni17 type, 4.2 K)."], "notes_on_the_results": {"notes": ["Another structure of this formula, one from the Materials Project in space group R-3m, is level with the crystal, and has nearly the same volume.", "The relaxed crystal is itself among the listed phases, one from the Materials Project, and the Materials Project or the COD lists a sample in its space group."]}, "run_times": {"relaxation_and_ground_state": ["The learned potential PET-OMat, first guess at the structure, which DFT may not use (38 atoms): 15 s on 4 vCPUs (AMD EPYC).", "r²SCAN single point (38 atoms, 3×3×3 k-mesh, spin-polarised): 2.0 min on 4 vCPUs (AMD EPYC).", "r²SCAN single point, 2 runs (38 atoms, 5×5×5 k-mesh, spin-polarised, light settings): 1.8 to 3.0 min each on 16 vCPUs (Intel Xeon).", "r²SCAN relaxation, 3 runs (38 atoms, 5×5×5 k-mesh, spin-polarised): from 55 s (6 steps) to 85 s (8 steps) on 16 vCPUs, summing to 3.4 min.", "r²SCAN single point, 18 runs: from 17 s (38 atoms, 5×5×5 k-mesh, spin-polarised, light settings) to 4.6 min (76 atoms, 75 k-points, spin-polarised, light settings) on 16 vCPUs, summing to 18 min.", "r²SCAN single point with band energies (38 atoms, 6×6×6 k-mesh, bands at 58 k-points, spin-polarised): 67 s on 16 vCPUs (AMD EPYC).", "Together these used 7.3 vCPU-hours."]}}